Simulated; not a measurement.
{"formula": "Fe6Zn2B", "space_group": "Fm-3m", "property": "electric field gradients and quadrupole couplings", "method": {"name": "r²SCAN", "program": "dft", "known_error": "In our tests on 74 crystals, none a known magnet or with a U, 83 quadrupole couplings lay typically 10% from the measured ones, but small ones can be far off, and in four salts with nearly degenerate d orbitals Fe's Mössbauer splittings were mostly 1.6 to 3 times too large."}, "notes": ["The gradients are for atoms at rest. Vzz is the tensor's principal value of largest size.", "The gradients are those of the magnetic state, whose order, uneven filling of the orbitals or slight distortion can give a site a gradient or an asymmetry that the structure's symmetry forbids. Where it makes a site's atoms differ, the largest is given.", "The remaining notes are on the crystal's structure and ground state.", "r²SCAN puts the magnetic metals Cr, Fe and Co too low in energy beside many of their compounds, so one that has been made can seem unstable, most of all where that element is among its competing phases.", "r²SCAN can give a metal moments that are too large, or that the real one lacks, and can choose the wrong order."], "values": {"sites": {"Fe": {"Vzz_1e21_V_per_m2": -6.05, "asymmetry": 0.0, "Vzz_axis": "along ⟨100⟩ (towards a neighbouring B)"}, "Zn": {"Vzz_1e21_V_per_m2": 0.0}, "B": {"Vzz_1e21_V_per_m2": 0.0}}}, "structure": {"cell": {"a": 7.479}, "sites": [["Fe", "24e", 0.2646, 0, 0], ["Zn", "8c", 0.25, 0.25, 0.25], ["B", "4a", 0, 0, 0]], "relaxed_in": "r²SCAN", "starting_structure": "a calculated one from the Alexandria database"}, "ground_state": {"method": "r²SCAN", "program": "dft", "energy_above_hull_meV_per_atom": 129, "magnetic_order": "ferromagnetic"}, "notes_on_the_results": {"notes": ["Among the atoms of Fe, Vzz lies along 3 different directions.", "By Löwdin's projections, Fe's d orbitals hold 6.81 electrons, and dxy + dx²−y² − (dxz + dyz)/2 − dz² is −0.01, with z along the axis of Vzz. These counts move charge from anions to cations, so they compare only between sites with like neighbours, and to about 0.03 electron. A positive imbalance makes Vzz more positive, but uneven p orbitals, which aren't counted, often outweigh it."]}, "run_times": {"this_property": ["r²SCAN single point with electric field gradients (9 atoms, 16×16×16 k-mesh, spin-polarised): 31 s on 16 vCPUs (Intel Xeon).", "r²SCAN single point with electric field gradients (9 atoms, 12×12×12 k-mesh, spin-polarised): 78 s on 4 vCPUs (Intel Xeon).", "r²SCAN single point (9 atoms, 1,024 k-points, spin-polarised): 52 s on 4 vCPUs (Intel Xeon).", "Together these used 17 vCPU-minutes."]}}